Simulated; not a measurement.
{"formula": "CoNi3Pd4", "space_group": "C2/m", "property": "electric field gradients and quadrupole couplings", "method": {"name": "r²SCAN", "program": "our DFT code", "known_error": "In our tests on 74 crystals, none a known magnet or with a U, 83 quadrupole couplings lay typically 10% from the measured ones, but small ones can be far off, and in four salts with nearly degenerate d orbitals Fe's Mössbauer splittings were mostly 1.6 to 3 times too large."}, "notes": ["The gradients are for atoms at rest. Vzz is the tensor's principal value of largest size. A coupling is the size of eQVzz/h, for the isotope's tabulated quadrupole moment Q (Stone, IAEA, INDC(NDS)-0833, 2021). A site's number counts its element's sites in the structure's order.", "The gradients are those of the magnetic state, whose order, uneven filling of the orbitals or slight distortion can give a site a gradient or an asymmetry that the structure's symmetry forbids. Where it makes a site's atoms differ, the largest is given. An NQR line leaves out the hyperfine field of that order, which would split it.", "The remaining notes are on the crystal's structure and ground state.", "r²SCAN puts the magnetic metals Cr, Fe and Co too low in energy beside many of their compounds, so one that has been made can seem unstable, most of all where that element is among its competing phases.", "r²SCAN can give a metal moments that are too large, or that the real one lacks, and can choose the wrong order."], "caution": "Some of these results are doubtful; see the notes after them.", "values": {"sites": {"Co": {"Vzz_1e21_V_per_m2": 3.11, "asymmetry": 0.19, "Vzz_axis": "at 48° to its shortest bond (to Pd)", "isotope": "59Co", "quadrupole_coupling_size_MHz": 31.6, "highest_NQR_line_MHz": 6.74}, "Ni1": {"Vzz_1e21_V_per_m2": 2.23, "asymmetry": 0.59, "isotope": "61Ni", "quadrupole_coupling_size_MHz": 8.73, "highest_NQR_line_MHz": 4.61}, "Ni2": {"Vzz_1e21_V_per_m2": 3.12, "asymmetry": 0.04, "isotope": "61Ni", "quadrupole_coupling_size_MHz": 12.2, "highest_NQR_line_MHz": 6.11}, "Pd1": {"Vzz_1e21_V_per_m2": 2.54, "asymmetry": 0.24, "isotope": "105Pd", "quadrupole_coupling_size_MHz": 40.6, "highest_NQR_line_MHz": 12.0}, "Pd2": {"Vzz_1e21_V_per_m2": 2.22, "asymmetry": 0.12, "isotope": "105Pd", "quadrupole_coupling_size_MHz": 35.5, "highest_NQR_line_MHz": 10.6}}}, "structure": {"cell": {"a": 8.031, "b": 3.85, "c": 7.702, "beta": 118.7}, "sites": [["Co", "2a", 0, 0, 0], ["Ni", "2c", 0, 0, 0.5], ["Ni", "4i", 0.5, 0, 0.7475], ["Pd", "4i", 0.2522, 0, 0.8764], ["Pd", "4i", 0.2479, 0, 0.3761]], "relaxed_in": "r²SCAN", "starting_structure": "a calculated one from the Alexandria database"}, "ground_state": {"method": "r²SCAN", "program": "our DFT code", "energy_above_hull_meV_per_atom": 56, "magnetic_order": "ferromagnetic"}, "notes_on_the_results": {"notes": ["By Löwdin's projections, Co's d orbitals hold 7.58 electrons, and dxy + dx²−y² − (dxz + dyz)/2 − dz² is +0.14, with z along the axis of Vzz. These counts move charge from anions to cations, so they compare only between sites with like neighbours, and to about 0.03 electron. A positive imbalance makes Vzz more positive, but uneven p orbitals, which aren't counted, often outweigh it.", "The gradient at Pd1 and Pd2 is what is left of large parts that cancel. In our repeats of gradients over 0.3 × 10²¹ V/m² that passed our other checks, our DFT code's and VASP's sizes differed by over a quarter at 3 of 36 sites of Pd and 12 of 55 of Pt.", "The gradient at Ni1 and Ni2 is less sure than the known error says. In our repeats of gradients over 0.3 × 10²¹ V/m² that passed our other checks, our DFT code's and VASP's sizes differed by over a quarter at 17 of 48 sites of Ni and 12 of 44 of Ir, against 4% of all others.", "At Ni1, Ni2, Pd1 and Pd2, a coarser mesh of k-points may change the gradient by up to a quarter, or by 0.04 × 10²¹ V/m² where it is small."]}, "run_times": {"this_property": ["Our DFT code, r²SCAN single point with electric field gradients, 2 runs (8 atoms, spin-polarised): 5.7 min (1,944 k-points) and 8.5 min (3,600 k-points) on 16 vCPUs (Intel Xeon).", "Our DFT code, r²SCAN single point (8 atoms, 882 k-points, spin-polarised): 7.0 min on 16 vCPUs (Intel Xeon).", "Together these used 5.7 vCPU-hours."]}}